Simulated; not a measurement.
{"step": "CH2NH2* → CH2NH* + H*", "face": "HfSi(210)", "about": "Part of a network of reactions for the thermal atomic layer deposition of HfSi on itself. The slab was cut from the crystal at rev-vdW-DF2's lattice (a = 6.878, b = 3.778, c = 5.234 Å), and is 6.0 Å thick, with its lowest 42% of atoms held and Si outermost. In rev-vdW-DF2 it had the lowest surface energy of 39 endings of 9 low-index faces that aren't polar, each in its smallest cell, at chemical potentials midway between those of the film's equilibria with its two neighbouring solids. In rev-vdW-DF2's tests of this slab with Cl, CO and an adatom, a finer k-mesh than the energies' moved an energy of adsorption by up to 0.004 eV (0.2%), a wider cell (where the site was the same) by 0.009 eV (0.5%), and more held layers by 0.07 eV (4.1%), where the percentages are of those energies' mean size.", "method": "Plane-wave PAW DFT in our DFT code. rev-vdW-DF2 made the structures and vibrations, from starts that learned potentials proposed, and r²SCAN+rVV10, optB88-vdW and RPBE are single points on those structures. optB88-vdW is close kin to rev-vdW-DF2, so their agreement shows little, and RPBE has no dispersion, so it binds large fragments too weakly. A star marks what is adsorbed. Each fragment is alone in its cell on a clean face, where a film that grows is crowded and rough. Energies are electronic, with no zero-point energy unless they say so. The slab is Hf24Si24, with its lowest 20 atoms held, in a cell of 1.07 nm² by 22.5 Å, with a dipole correction. Its k-mesh is 2×2 shifted for structures and 3×3 for energies, which are extrapolated from a Gaussian smearing of 0.2 eV. Each energy had a search for lower electronic states. rev-vdW-DF2's also tested for a magnet, and the other methods have spin only where it found one. Wavenumbers are with the slab held still, so by the reduced mass the stretch of a bond to one of its atoms is too low, by up to about half where that atom is much the lighter. Reactants and products are each at their lowest found, and apart, from runs that aren't among those timed here. Atoms count as bonded within 1.22 times the sum of their covalent radii plus 0.1 Å, and hollows of different stacking aren't told apart.", "search": "The learned potential PET-MAD began 18 scans and 40 guesses with the bonds half made, and refined the lowest, which it also tried at 24 other places. Another learned potential climbed from 32 copies of the lowest tops. DFT tried 4 of the lowest paths, and a lower one may exist. Moves between sites and conformers are taken to be faster than the step. One calculator jumped between all these structures, which is the likely cause of any warning on its trajectory's energy.", "known_errors": ["Against 15 barriers of small molecules on Ru, Rh, Ir and NiAl, derived from measurements (three are those of functionals that match molecular beams, one of them RPBE), the mean absolute error was 0.41 eV (46% of the mean size) in rev-vdW-DF2, 0.50 (55%) in r²SCAN+rVV10, 0.35 (39%) in optB88-vdW and 0.16 (18%) in RPBE. On average rev-vdW-DF2 put the 7 from the gas 0.56 eV (77%) too low, the 5 splittings on the surface 0.29 eV (31%) too low and the 3 recombinations 0.28 eV (22%) too high. In rev-vdW-DF2, 29 differences between them of over 0.2 eV (0.87 on average) were 58% off, and 86% had the right sign. So rev-vdW-DF2 missed our pass mark (0.2 eV and 25%, with differences under 50% off and 85% right in sign). RPBE met it. Trends between faces are barely tested. No measured case had a halogen, a precursor or a large ligand, or was on Mo or a silicide.", "A random 162 steps were searched again on PET-MAD alone, about three times as hard and from another seed. In rev-vdW-DF2 its top was over 0.1 eV lower (about 14% of a typical barrier) in 24, and that much higher in 11. Only 10 of the lower ones were converged saddles that lead to the products, and those were at most 0.5 eV lower.", "As a test of the program alone, VASP made r²SCAN+rVV10 single points on the same structures for 1099 steps of smaller fragments without spin. Its barriers differed from our DFT code's by a mean 0.004 eV (0.6% of their mean size), and by at most 0.03."], "outcome": "The top is a saddle that was converged on DFT's forces, with a negative curvature along its mode. DFT relaxations from its two sides gave the structures before and after it. Those could stop at 0.05 eV/Å, so either may be a shelf and no true minimum.", "top_above_the_reactants_eV": {"rev-vdW-DF2": 1.04, "r²SCAN+rVV10": 1.12, "optB88-vdW": 1.06, "RPBE": 0.99, "range": "0.13 eV, 12% of their mean size (0.08 eV without RPBE)"}, "reaction_energy_eV": {"rev-vdW-DF2": -0.19, "r²SCAN+rVV10": -0.19, "optB88-vdW": -0.21, "RPBE": -0.04, "range": "0.17 eV, 108% of their mean size (0.02 eV without RPBE)", "signs": "agree"}, "rates": {"about": "By transition-state theory, at kT/h over the highest in free energy of the top and the two sides, with no tunnelling, diffusion or count of equivalent paths. Where two fragments meet, a constant is per site, and is to be multiplied by both coverages. The adsorbate's atoms vibrate harmonically on a rigid slab, with imaginary modes and those under 50 cm⁻¹ raised to that, which understates the entropy of what is loosely bound.", "°C": [200, 300, 400], "forward": {"rev-vdW-DF2_zero_point_change_to_the_top_eV": -0.19, "rev-vdW-DF2_prefactor_over_the_top_at_300_°C_per_s": "3.5e+12", "log10_rate_constant_per_s": {"rev-vdW-DF2": [3.4, 5.0, 6.2], "r²SCAN+rVV10": [2.5, 4.3, 5.6], "optB88-vdW": [3.2, 4.9, 6.0], "RPBE": [3.9, 5.5, 6.6], "range": [1.4, 1.2, 1.0], "range_without_RPBE": [0.9, 0.7, 0.6]}}, "backward": {"rev-vdW-DF2_zero_point_change_to_the_top_eV": -0.04, "rev-vdW-DF2_prefactor_over_the_top_at_300_°C_per_s": "1.6e+13", "log10_rate_constant_per_s": {"rev-vdW-DF2": [0.4, 2.7, 4.3], "r²SCAN+rVV10": [-0.4, 2.0, 3.8], "optB88-vdW": [0.1, 2.4, 4.1], "RPBE": [2.6, 4.5, 5.8], "range": [3.0, 2.5, 2.0], "range_without_RPBE": [0.8, 0.7, 0.5]}}}, "in_rev-vdW-DF2": {"apart": {"CH2NH2*": "C to 2 Hf; N to 1 Hf", "CH2NH*": "C to 1 Si; N to 2 Hf", "H*": "H to 2 Hf"}, "along_the_path": {"before": {"eV_against_the_top_on_the_structures_mesh": -1.02, "parting_N4–H6_Å": 1.02, "bonded": "C to 1 Si; N to 1 Hf"}, "top": {"eV_against_the_top_on_the_structures_mesh": 0.0, "parting_N4–H6_Å": 1.49, "bonded": "C to 1 Si; N to 1 Hf; H to 1 Hf"}, "after": {"eV_against_the_top_on_the_structures_mesh": -0.75, "parting_N4–H6_Å": 2.55, "bonded": "C to 1 Hf and 1 Si; N to 1 Hf; H to 2 Hf"}}, "at_the_top": {"bonds_to_the_slab_Å": {"C1–Si(s)": [1.98], "N4–Hf(s)": [2.15], "H6–Hf(s)": [2.01]}, "own_bonds_Å": {"C1–H2": 1.1, "C1–H3": 1.11, "C1–N4": 1.45, "N4–H5": 1.02}, "bader_charge_e": -1.06, "bader_charges_e": {"C1": -0.23, "H2": 0.02, "H3": 0.0, "N4": -1.09, "H5": 0.37, "H6": -0.13}, "work_function_eV": {"clean": 4.4, "with_it": 4.01}, "d_band_centre_of_the_bonded_atoms_when_clean_eV": 1.36, "largest_move_of_a_slab_atom_Å": 0.2, "wavenumbers_cm-1": "1223i 130 194 245 428 501 569 690 859 1001 1062 1115 1241 1366 1407 2889 2952 3412", "structure_Å": "C1 0.00 0.00 1.90; H2 0.83 -0.66 2.20; H3 -0.82 -0.10 2.63; N4 0.44 1.37 1.73; H5 0.44 1.96 2.56; H6 -0.65 1.86 0.84; Si(s) -0.69 -0.61 0.15; Hf(s) 0.99 1.75 -0.32"}}, "run_times": ["a search for a fragment's poses with the learned potential PET-MAD (54 atoms): 81 s on 16 vCPUs (AMD EPYC).", "a search for a step's saddles with the learned potential PET-MAD (54 atoms): 722 s on 16 vCPUs (Intel Xeon).", "rev-vdW-DF2 search for a saddle and its ends in our DFT code, with the learned potential PET-MAD choosing the steps, 2 runs (54 atoms): 288 to 609 s each on 16 vCPUs (AMD EPYC, Intel Xeon).", "rev-vdW-DF2 relaxation of a slab in our DFT code (48 atoms): 69 s on 16 vCPUs (Intel Xeon).", "rev-vdW-DF2 single point on a slab in our DFT code, with a search for lower electronic states, 3 runs (48 to 54 atoms): 25 to 390 s each on 16 vCPUs (Intel Xeon).", "r²SCAN+rVV10 single point on a slab in our DFT code, with a search for lower electronic states, 2 runs (48 to 54 atoms): 90 to 230 s each on 16 vCPUs (AMD EPYC, Intel Xeon).", "optB88-vdW single point on a slab in our DFT code, with a search for lower electronic states, 2 runs (48 to 54 atoms): 42 to 50 s each on 16 vCPUs (AMD EPYC).", "RPBE single point on a slab in our DFT code, with a search for lower electronic states, 2 runs (48 to 54 atoms): 24 to 47 s each on 16 vCPUs (AMD EPYC, Intel Xeon).", "searches for saddles and their ends with a learned potential, and not DFT (54 atoms): 19 s on one shared H100.", "rev-vdW-DF2 force constants of an adsorbate by finite differences in our DFT code (54 atoms): 442 s on 16 vCPUs (AMD EPYC)."]}